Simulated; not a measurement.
{"formula": "SnNbF6", "space_group": "C2/m", "property": "electronic permittivity and Born charges", "method": {"name": "HSE06 perturbation theory, with the ions held, on the structure from r²SCAN, in its magnetic order", "program": "dft", "known_error": "In our tests of HSE06 on 15 magnetic insulators, beside four in which it gave no value or didn't finish, the electronic permittivity was typically 6% from the measured one, and no crystal's mean error was much over 10%, except in two compounds of Eu, whose values were 20 and 51% too high, but no tested crystal had a moment on a 4d or 5d metal."}, "notes": ["The indices and the reflectance, at normal incidence, hold well below the gap and above the vibrations, and the polarisability is by Clausius and Mossotti's relation. A single permittivity is a mean over directions, and the single index and the reflectance follow from the mean electronic permittivity. The principal indices are listed lowest first, and the birefringence is their spread.", "Tensors have x along a and y in the plane of a and b, and a Born tensor is that of the atom at its site's listed position, with a row for each direction of the field. An element's sites are numbered in the structure's order.", "The structure's stability wasn't tested in HSE06.", "The values leave out spin–orbit coupling.", "The remaining notes are on the crystal's structure and ground state.", "r²SCAN can choose the wrong magnetic order, or give one to a crystal that really has none."], "caution": "Some of these results are doubtful; see the notes after them.", "values": {"electronic_permittivity": 2.48, "refractive_index": 1.58, "principal_refractive_indices": [1.56, 1.577, 1.591], "birefringence": 0.031, "reflectance_below_the_gap": 0.05, "electronic_polarisability_Å3_per_formula_unit": 12.0, "electronic_permittivity_tensor": [[2.44, 0, 0.02], [0, 2.53, 0], [0.02, 0, 2.48]], "born_charges_e": [{"site": "Sn", "mean": 3.42, "tensor": [[3.3, 0, -0.14], [0, 3.48, 0], [0.47, 0, 3.49]]}, {"site": "Nb", "mean": 5.02, "tensor": [[4.59, 0, 0.55], [0, 5.34, 0], [-0.61, 0, 5.12]]}, {"site": "F1", "mean": -1.38, "tensor": [[-2.07, 0, -1.31], [0, -0.54, 0], [-1.12, 0, -1.53]]}, {"site": "F2", "mean": -1.42, "tensor": [[-0.93, 0.82, 0.55], [0.79, -1.93, -1.1], [0.6, -1.1, -1.39]]}]}, "structure": {"cell": {"a": 9.697, "b": 6.296, "c": 5.795, "beta": 121.13}, "sites": [["Sn", "2a", 0, 0, 0], ["Nb", "2d", 0, 0.5, 0.5], ["F", "4i", 0.2825, 0, 0.1632], ["F", "8j", 0.0557, 0.2699, 0.3298]], "relaxed_in": "r²SCAN", "starting_structure": "a calculated one from the Alexandria database"}, "ground_state": {"method": "r²SCAN", "program": "dft", "energy_above_hull_meV_per_atom": 99, "magnetic_order": "ferromagnetic", "kind_of_order_is_decided_in_this_method": false}, "notes_on_the_results": {"notes": ["Where the gap without exact exchange is narrow or closed, as it is here, HSE06's electronic permittivity can be far off.", "The remaining notes are on the crystal's structure and ground state.", "The crystal's relaxation began in space group Fm-3m with 8 atoms in the primitive cell, and didn't keep that symmetry.", "The magnetic order is undecided, since the lowest states are too close to rank with confidence.", "The gap depends on the order: in r²SCAN and on the same k-points, another state, with opposed spins and no net moment, has a gap that is 0.16 eV wider.", "Without a U, the gap in r²SCAN of a compound with moments on an open d shell can be several times too narrow."]}, "run_times": {"this_property": ["HSE06 single point (8 atoms, 48 k-points, spin-polarised): 23 s on 16 vCPUs (Intel Xeon).", "HSE06 DFPT permittivity and Born charges with their ground state (8 atoms, 48 k-points, further k-points of its own for the field's response, spin-polarised): 4.7 min on 32 vCPUs (Intel Xeon).", "Together these used 2.6 vCPU-hours."]}}